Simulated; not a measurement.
{"formula": "CaRu4As12", "space_group": "Im-3", "property": "optical response and colour of a metal", "method": {"name": "r²SCAN", "program": "dft", "known_error": "In our tests on 21 metals, its reflectance near 633 nm missed the measured one by 4 percentage points in the median, but by 19 to 28 in copper, TiN and AuAl₂, and in an earlier test by 38 in VN."}, "notes": ["The spectrum is that of independent particles, without local fields or spin–orbit coupling. The free electrons' damping isn't calculated, but taken as 0.1 eV. The transitions between bands are smeared by 0.1 eV, and their lifetimes, which would smooth peaks and dips, are left out.", "A reflectance is a flat surface's at normal incidence, and the colour is that of its mirror reflection in daylight. They and ε are means over polarisations. The film is free-standing and has that mean ε, and the sunlight is AM1.5G. The sphere is far smaller than the wavelength, and a value for a range is a mean over photon energy. The dip is the lowest clear local minimum from 390 to 750 nm, and its place is only rough.", "The lowest plasmon is taken as the first energy at which ε₁ rises through zero with an ε₂ under 2, or under 5 if that zero is sharp. The strongest peak of energy loss can lie far higher. Over 8 eV ε₁ often grazes zero, so the plasmon can be many eV wide, and another zero could have counted. Its energy hasn't been tested against measurement."], "values": {"unscreened_plasma_energy_of_free_electrons_eV": 1.64, "lowest_plasmon_eV": 19.72, "interband_onset_eV": null, "reflectance_percent": {"450 nm": 47, "550 nm": 48, "633 nm": 43, "650 nm": 42}, "permittivity_at_633_nm": {"ε1": 21, "ε2": 7.4}, "dip_in_reflectance": {"wavelength_nm": 480, "reflectance_percent": 45}, "interband_ε2": {"0.5 eV": 38, "0.75 eV": 22, "1 eV": 11, "1.25 eV": 9.7, "1.5 eV": 7.0, "2 eV": 8.2, "3 eV": 22, "5 eV": 13}, "colour_CIELAB": {"L*": 74, "a*": -4, "b*": 0, "C*": 4}, "sunlight_absorbed_by_an_opaque_piece_percent": 57, "daylight_through_a_10_nm_film_percent": 24, "absorption_of_a_small_sphere_in_water_um2_per_um3": {"400 to 700 nm": 5.4, "700 to 1350 nm": 3.9}, "mean_interband_ε2_from_800_to_2500_nm": 15}, "structure": {"cell": {"a": 8.532}, "sites": [["Ca", "2a", 0, 0, 0], ["Ru", "8c", 0.25, 0.25, 0.25], ["As", "24g", 0, 0.1492, 0.351]], "relaxed_in": "r²SCAN", "starting_structure": "a calculated one from the Alexandria database"}, "ground_state": {"method": "r²SCAN", "program": "dft", "energy_above_hull_meV_per_atom": 23, "magnetic_order": "none"}, "notes_on_the_results": {"notes": ["The mean ε₁ first rises through zero at 0.17 eV, but with an ε₂ of 96 that is too damped to count as a plasmon. The lowest zero that is sharp, or has little loss, is the plasmon at 19.72 eV.", "Up to 8 eV, the mean ε₂ of the transitions between bands has a local peak of 27 at 3.6 eV. It is already over 1 at 0.3 eV, the lowest energy that is looked at, so no onset is given. A clear window, in which it stays under 1 just above the plasmon, is looked for only where the plasmon lies under 5 eV.", "Between 0.5 and 5 eV, a small sphere of it in water absorbs with its most prominent peak at 0.88 eV, where its cross-section for each volume is 5.7 μm² per μm³ and ε is 3.2 + 13i. By 5 eV that cross-section has risen further, to 41. The sphere's plasmon needs ε₁ near −3.5 and a small ε₂."]}, "run_times": {"this_property": ["r²SCAN single point with independent-particle optics (17 atoms, 6×6×6 k-mesh, 244 bands, k·p interpolation between the k-points): 2.2 min on 4 vCPUs (Intel Xeon)."]}}